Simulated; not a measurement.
{"formula": "CaCd2Sb2", "space_group": "P-3m1", "property": "relaxed structure and formation energy", "method": {"name": "r²SCAN+rVV10", "program": "dft", "known_error": "On compounds with a large volume per atom in our tests, it missed measured formation enthalpies by 0.06 eV per atom and volumes by 1.7% on average. Its competing phases and elements may have used one too. Put on one zero, their energies agreed within 0.13 meV per atom in nine of ten, but about one magnetic run in fifty ended in another state."}, "notes": ["A learned potential took the relaxation's first steps, and DFT finished it. No distortion of lower symmetry was looked for, except any that an order of spins or orbitals brings, so the crystal may be unstable against one.", "The values with spin–orbit coupling rest on a further run, with no atom moved. All the others leave it out.", "The hull is built from a list of measured and predicted phases of these elements, in the same method. Most of those were relaxed by a learned potential and then loosely by DFT, which in a few left the potential's cell as it was.", "The formation energy is relative to fcc Ca, hcp Cd and rhombohedral Sb.", "Our list of phases has no other structure of this formula, so none was compared.", "Without spin–orbit coupling, a narrow gap in r²SCAN+rVV10 of a compound of Sb, Te, Hg or Tl can be too wide as well as too narrow.", "With spin–orbit coupling a gap in r²SCAN+rVV10 is usually too narrow, so it needn't be nearer the real one than the gap without."], "caution": "Some of these results are doubtful; see the notes after them.", "values": {"formation_energy_eV_per_atom": -0.578, "energy_above_hull_meV_per_atom": 0, "cohesive_energy_eV_per_atom": 2.67, "band_gap_eV": 0.56, "gap_is_direct": false, "least_direct_gap_eV": 0.63, "density_g_per_cm3": 5.94, "volume_Å3_per_atom": 28.41, "magnetic_order": "none", "formation_energy_with_spin_orbit_eV_per_atom": -0.578, "band_gap_with_spin_orbit_eV": 0.34, "least_direct_gap_with_spin_orbit_eV": 0.44, "dimensions_of_bonding": 3, "is_polar": false, "nearest_neighbours_Å": {"Cd–Sb": 2.87, "Ca–Sb": 3.23}, "neighbours": {"Ca": "6 Sb at 3.23 Å [octahedron]", "Cd": "4 Sb (3 at 2.87 and 1 at 2.97 Å) and 3 Cd at 3.33 Å", "Sb": "4 Cd (3 at 2.87 and 1 at 2.97 Å) and 3 Ca at 3.23 Å"}, "shortest_distances_of_other_pairs_Å": {"Ca–Cd": 3.89}, "lowest_mixture_of_other_formulas": [{"formula": "Ca2Cd2Sb3", "space_group": "C2/m", "share_of_atoms": 0.7, "formation_energy_eV_per_atom": -0.723, "structure_is_by_analogy": true}, {"formula": "CdSb", "space_group": "Pbca", "share_of_atoms": 0.2, "formation_energy_eV_per_atom": -0.082, "structure_is_from": "the Materials Project"}, {"formula": "Cd", "share_of_atoms": 0.1}], "energy_above_that_mixture_meV_per_atom": -56}, "measured": ["Measured at an unlisted temperature: a = 4.649 Å and c = 7.597 Å (Zeitschrift für Naturforschung B 33, 382, 1978; COD 7221360). The relaxed volume is 0.1% smaller. In the measured cell, the relaxed fractional coordinates put every atom within 0.02 Å of its measured place.", "Measured: volume 28.44 Å³/atom (diffraction)."], "structure": {"cell": {"a": 4.656, "c": 7.568}, "sites": [["Ca", "1a", 0, 0, 0], ["Cd", "2d", "1/3", "2/3", 0.3706], ["Sb", "2d", "1/3", "2/3", 0.7633]], "relaxed_in": "r²SCAN+rVV10", "before_relaxation": {"source": "a measured one from the Crystallography Open Database", "space_group": "P-3m1", "cell": {"a": 4.649, "c": 7.597}, "sites": [["Ca", "1a", 0, 0, 0], ["Cd", "2d", "1/3", "2/3", 0.3703], ["Sb", "2d", "1/3", "2/3", 0.7613]]}}, "notes_on_the_results": {"notes": ["With a gap as narrow as this crystal's, r²SCAN+rVV10 can put the wrong valley lowest, as it does in Ge.", "The relaxed crystal is itself among the listed phases, one from the Materials Project, and the Materials Project or the COD lists a sample in its space group.", "No moments survive from a start with parallel spins.", "The band gap is indirect, from Γ to a point near k = (0, 0, 0.2). At their nearest, the two edges' k-points lie 0.17 Å⁻¹ apart. The least direct gap lies at a point near k = (0.01, 0, 0.09). Here k is in the reciprocal axes of the conventional cell."]}, "run_times": {"relaxation_and_ground_state": ["r²SCAN+rVV10 single point, 4 runs (5 atoms): from 5 s (75 k-points, spin-polarised) to 7 s (384 k-points) on 4 vCPUs (AMD EPYC), summing to 22 s.", "r²SCAN+rVV10 relaxation (5 atoms, 144 k-points, 5 steps): 10 s on 4 vCPUs (AMD EPYC).", "r²SCAN+rVV10 single point with band energies, 5 runs (5 atoms, 196 k-points): from 5 s (bands at 19 k-points) to 9 s (bands at 118 k-points) on 4 vCPUs (AMD EPYC), summing to 30 s.", "r²SCAN+rVV10+SOC single point with band energies (5 atoms, 108 k-points, bands at 10 k-points): 11 s on 4 vCPUs (AMD EPYC).", "r²SCAN+rVV10+SOC single point with band energies (5 atoms, 108 k-points, with a search for the band edges over many further k-points): 11 s on 16 vCPUs (AMD EPYC).", "Together these used 7.8 vCPU-minutes."]}}